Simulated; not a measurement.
{"formula": "CaSeO4·2H2O", "space_group": "C2/c", "property": "lattice thermal conductivity", "of": {"temperature_K": 600}, "method": {"name": "the phonons' Boltzmann equation with three-phonon, four-phonon and isotope scattering, and wave-like tunnelling between branches, on forces from r²SCAN+rVV10", "program": "The DFT code, phono3py 4.13 and FourPhonon 1.3, with our own scripts for the force constants", "known_error": "In our tests near 300 K, some in PBEsol, crystals that were too anharmonic for this method or had imaginary modes came out at 0.3 to 4 times the measured value."}, "notes": ["The crystal is taken as perfectly ordered, and any mixing of its elements on one kind of site, as in a solid solution, would usually lower the conductivity, and greatly if their masses differ widely.", "An element's sites are numbered in the order in which the structure lists them.", "Wavevectors q are in the reciprocal axes of the conventional cell. After ≡ comes the shortest equivalent one.", "The remaining notes are on the crystal's structure and ground state.", "The gap in r²SCAN+rVV10 is typically 20 to 30% too narrow, by our tests."], "caution": "Some of these results are doubtful; see the notes after them.", "values": {"conductivity_W_per_m_K": null}, "structure": {"cell": {"a": 6.472, "b": 15.383, "c": 5.78, "beta": 116.8}, "sites": [["Ca", "4e", 0, 0.1678, 0.25], ["H", "8f", 0.2447, 0.0038, 0.574], ["H", "8f", 0.2443, 0.4154, 0.2575], ["Se", "4e", 0, 0.6707, 0.25], ["O", "8f", 0.1, 0.2691, 0.5884], ["O", "8f", 0.2227, 0.0666, 0.567], ["O", "8f", 0.2253, 0.3882, 0.9417]], "relaxed_in": "r²SCAN+rVV10", "starting_structure": "a calculated one from the Materials Project"}, "ground_state": {"method": "r²SCAN+rVV10", "program": "dft", "energy_above_hull_meV_per_atom": 3, "magnetic_order": "none"}, "notes_on_the_results": {"notes": ["The conductivity isn't settled, since the calculation gives its phonons a mean width of 52.8% of their frequencies, counting none as over 100%, which is too wide for the method, whose limit is 8%. That width may be the method's error, since the crystal has stiff bonds, with phonons up to 3638 cm⁻¹, and where such bonds swing, as in a molecular ion, this method can overstate four-phonon scattering. Without four-phonon scattering, whose calculated rates are unsure once they are so high, the mean width would be 7.2%. The fitted force constants give no imaginary phonon.", "Much of the heat would pass by tunnelling between modes, which this method overestimates in a crystal of weakly bound layers, chains or molecules. The solution itself came to 2.08 W/(m K), as a mean over directions. That and the figures below may be far off, and count as no values. In our tests, crystals that were too anharmonic mostly came out at 0.4 to 0.9 times their measured conductivities, but CuI at 4 times. The force constants were fitted to the forces in 70 randomly displaced supercells, with Born charges found by perturbation theory with r²SCAN.", "By direction, the solution came to 0.89 W/(m K) along a, 2.84 along b and 2.58 along c, and its principal values are 0.75, 2.65 and 2.84. The lowest lies 11° from the normal to b and c. The lowest isn't settled, since much of it is tunnelling between modes, which this method overestimates across weakly bound layers or chains.", "The heat capacity is 3.00 MJ/(m³ K). In displacements as large as classical thermal motion's, the cubic forces are 25% of the harmonic ones. The strongest bonds set that figure, which says little of a loosely held atom. Over all the modes, most of which carry little heat, the phonons' widths are on average 52.8% of their frequencies, and would be 7.2% without four-phonon scattering. Four-phonon collisions make 68% of the scattering of those that carry the heat.", "Half of the heat is carried by phonons below 50 cm⁻¹, and nine tenths below 238, in a spectrum that reaches 3638 and whose widest gap runs from 1702 to 3478. Half is carried by free paths of over 1.9 nm, in modes that hold 0.44% of the heat capacity. Half is carried by phonons that are faster than 2.5 km/s, and half by those that live longer than 0.57 ps. These medians follow whichever modes still carry the heat, so more scattering can raise them.", "By frequency, in steps of 100 cm⁻¹ from zero, the shares of the heat are 78, 9, 5, 2, 1, 0, 0, 0 and 2%, with 4% above 900. By branch, counted from the lowest at each wavevector, the first 6 carry 20, 27, 28, 1, 1 and 0%, and the other 66 together 22%.", "These are the 8 modes with the largest shares of the heat on this mesh of 294 wavevectors, each with its number of equivalent wavevectors, its frequency, speed and lifetime, and their joint share: branch 3 at q = (0, 1/3, 0), ×2, 38 cm⁻¹, 5.1 km/s, 2.8 ps, 7.3%; branch 3 at q = (0, 0, 1/7), ×2, 44 cm⁻¹, 4.5 km/s, 2.2 ps, 5.3%; branch 3 at q = (0, 1/3, 1/7), ×4, 56 cm⁻¹, 4.2 km/s, 1.5 ps, 5.2%; branch 2 at q = (1/7, 0, 0), ×2, 24 cm⁻¹, 3.0 km/s, 3.5 ps, 3.4%; branch 2 at q = (1/7, 0, −1/7), ×2, 30 cm⁻¹, 3.1 km/s, 2.8 ps, 3.2%; branch 2 at q = (0, 0, 1/7), ×2, 25 cm⁻¹, 2.6 km/s, 2.9 ps, 2.3%; branch 1 at q = (0, 0, 1/7), ×2, 22 cm⁻¹, 2.5 km/s, 3.0 ps, 2.3%; branch 3 at q = (1/7, 1/3, −1/7), ×4, 59 cm⁻¹, 4.6 km/s, 0.51 ps, 2.0%. The modes nearest Γ also stand for the longer waves that the mesh misses, so their shares, and those of the lowest frequencies, depend on the mesh. The four-phonon rates are sampled at random, so the lifetime and share of a mode that is scattered mostly that way can be far off.", "It would be 35% higher without four-phonon scattering, the same with one isotope of each element, and the same by relaxation times, which treat every collision as resisting the flow. Tunnelling between modes gives 91% of it, or 1.9 W/(m K), which is left out of the shares of the heat above. In grains of 100 nm, whose walls scatter every phonon, it is 2.08 W/(m K), or 100% as much. That includes 1.9 W/(m K) of tunnelling, which was calculated again with the walls' scattering added to the modes' widths. Of the heat in those grains, tunnelling aside, half is carried below 52 cm⁻¹ and nine tenths below 243, and the lowest three branches carry 74%. Tunnelling isn't calculated again for the mean values without four-phonon scattering and with one isotope of each element, but is held at 1.9 W/(m K).", "By the fitted force constants, the lowest optical mode at Γ is 79 cm⁻¹, with 95% of its kinetic energy on O (41% on O1 and 29% on O2); and the lowest mode of the waves that double the cell, at the zone-boundary point q = (1, 0, 0) ≡ (0, 1, 0), is 30 cm⁻¹, moving the atoms mostly along a, with 42% of its kinetic energy on O (16% on O3 and 15% on O1), 38% on Se and 20% on Ca. Under 40 cm⁻¹ the fit can be off by tens of cm⁻¹, and can hide a weak instability. A mode can be low because its atoms are heavy, so these shares needn't show which atom is held most loosely.", "At 600 K its phonons are strongly damped. Heat then also shifts their frequencies, which is left out, and can change the value by a third or more. The widths and the four-phonon share may be too high, and the conductivity too low, since the crystal has stiff bonds, with phonons up to 3638 cm⁻¹, and where such bonds swing, as in a molecular ion, this method can overstate four-phonon scattering. Hydrogen's zero-point motion is large, and its effect on the force constants is left out. In our test, r²SCAN gave LiH 1.5 times its measured conductivity, and NaH 3 times a pressed pellet's.", "A separate calculation of its harmonic spectrum, by frozen waves, found no imaginary mode at its own wavevectors."]}, "run_times": {"this_property": ["Drawing of randomly displaced supercells: 3 s on 4 vCPUs (AMD EPYC).", "r²SCAN+rVV10 single point, 74 runs: from 6 s (96 atoms, 4 k-points) to 18 s (120 atoms, 2×2×2 k-mesh) on 16 vCPUs (AMD EPYC), summing to 13 min.", "r²SCAN DFPT permittivity and Born charges with their ground state (24 atoms, 40 k-points, further k-points of its own for the field's response): 15 s on 16 vCPUs (AMD EPYC).", "phono3py and FourPhonon, phonon Boltzmann transport with three-phonon scattering and randomly sampled four-phonon processes, after a fit of force constants to given forces (24 atoms, 294 three-phonon q-points): 12 min on 16 vCPUs (AMD EPYC).", "Together these used 6.8 vCPU-hours."]}}